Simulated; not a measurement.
{"formula": "CaZrSb2", "space_group": "R-3m", "property": "Mössbauer parameters", "of": {"nucleus": "121Sb"}, "method": {"name": "r²SCAN+rVV10", "program": "dft", "known_error": "In our tests its isomer shifts missed 16 measured ones by 0.5 mm/s on average, and its quadrupole couplings missed 83 measured ones of various elements, three of them Sb's, by 10% in the median."}, "notes": ["The parameters are for atoms at rest. Velocities are for the γ ray of 37.13 keV. The coupling is eQVzz, for the ground level's tabulated quadrupole moment Q of −543 mb (Stone, IAEA, INDC(NDS)-0833, 2021).", "The isomer shift is against InSb, from the density at the nucleus by a straight line that is fitted to the measured shifts of 16 sites. In our tests that line put InSb itself at +0.47 mm/s, and not at zero. How well it ranks similar crystals hasn't been tested.", "Spin–orbit coupling is left out, which can move the gradients at and beside Sb. In our tests it moved some heavy elements' by next to nothing, and Bi's in Bi₂Se₃ by over half."], "structure": {"cell": {"a": 4.206, "c": 21.864}, "sites": [["Ca", "3a", 0, 0, 0], ["Zr", "3b", 0, 0, 0.5], ["Sb", "6c", 0, 0, 0.2427]], "relaxed_in": "r²SCAN+rVV10", "starting_structure": "a calculated one from the Alexandria database"}, "values": {"sites": {"Sb": {"isomer_shift_mm_per_s": 1.17, "quadrupole_coupling_mm_per_s": 1.5, "Vzz_1e21_V_per_m2": -3.42, "asymmetry": 0, "Vzz_axis": "along c"}}}, "ground_state": {"method": "r²SCAN+rVV10", "program": "dft", "energy_above_hull_meV_per_atom": 0, "magnetic_order": "none"}, "notes_on_the_results": {"notes": ["By Löwdin's projections, Sb's valence shell holds 1.58 s and 3.97 p electrons, of which the p orbital along the axis of Vzz holds 1.35 electrons, and the two across it 1.31 each on average. These counts move charge from anions to cations, so they compare only between sites with like neighbours, and to about 0.03 electron. In our tests an imbalance of under 0.2 electron followed the gradient poorly. In a few test crystals an s electron was worth about −19 mm/s of shift, and a p electron +1."]}, "run_times": {"this_property": ["r²SCAN+rVV10 single point with electric field gradients, 2 runs (4 atoms): 10 s (4,000 k-points) and 19 s (10,584 k-points) on 16 vCPUs (AMD EPYC).", "r²SCAN+rVV10 single point (4 atoms, 2,048 k-points): 31 s on 4 vCPUs (AMD EPYC).", "Together these used 9.8 vCPU-minutes."]}}